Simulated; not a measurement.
{"formula": "Gd3BiO3", "space_group": "C2/m", "property": "refractive index and optical absorption", "method": {"name": "r²SCAN by independent particles, moved to HSE06's gap, without excitons, local fields, phonons or spin–orbit coupling", "program": "dft", "known_error": "We have no test on magnets, and in our tests on 54 other crystals with direct gaps over 1.2 eV, it missed the refractive index measured below the gap by 3% on average."}, "notes": ["Spin–orbit coupling, which is left out, may change the gap and this spectrum.", "The onsets share the error of HSE06's gap. In our tests on 56 compounds of Tl, Pb or Bi, HSE06 without spin–orbit coupling missed the measured gap by 0.5 eV on average, and was usually too wide.", "The remaining notes are on the crystal's structure and ground state.", "The ground state's band edges weren't searched for again with spin–orbit coupling, so its gap with that may be too wide. The ground state's two gaps alone don't show whether spin–orbit coupling has inverted the bands.", "r²SCAN can choose the wrong magnetic order, or give one to a crystal that really has none."], "caution": "Some of these results are doubtful; see the notes after them.", "values": {"refractive_index_at_long_wavelengths": 3.13, "electronic_permittivity": 9.95, "refractive_index_at_589_nm": 3.57, "refractive_index_at_589_nm_by_polarisation": {"at 13° from a": 3.09, "along b": 3.62, "at 41° from c": 4.0}, "birefringence_at_long_wavelengths": 0.821, "birefringence_at_589_nm": 0.91, "abbe_number": null, "onset_of_direct_absorption_at_1_per_μm_eV": 0.97, "onset_above_band_gap_eV": 0.15, "onset_of_direct_absorption_at_10_per_μm_eV": 2.08, "direct_absorption_at_589_nm_per_μm": 11, "efficiency_of_an_ideal_solar_cell_0.5_μm_thick_by_direct_absorption_percent": 24.8}, "structure": {"cell": {"a": 13.318, "b": 3.953, "c": 11.896, "beta": 118.63}, "sites": [["Gd", "4i", 0.1212, 0, 0.4404], ["Gd", "4i", 0.1292, 0, 0.9025], ["Gd", "4i", 0.347, 0, 0.7952], ["Bi", "4i", 0.3799, 0, 0.3195], ["O", "4i", 0.0626, 0, 0.1958], ["O", "4i", 0.3104, 0, 0.5912], ["O", "4i", 0.339, 0, 0.9873]], "relaxed_in": "r²SCAN", "starting_structure": "a calculated one from the Materials Project"}, "ground_state": {"method": "r²SCAN", "program": "dft", "energy_above_hull_meV_per_atom": 8, "magnetic_order": "antiferromagnetic"}, "notes_on_the_results": {"notes": ["Every transition is moved up by 0.19 eV, which makes the least direct gap 0.88 eV, as in HSE06. The band gap in HSE06 is 0.82 eV, and without phonons nothing is absorbed between the two.", "The transition across r²SCAN's least direct gap is forbidden or nearly so: its Kane energy 2|p|²/m is under 0.01 eV. The first transition at that point whose mean Kane energy is 1 eV or more lies 1.51 eV higher.", "Some polarisation reaches 1 per μm at 0.92 eV, and at 1.36 eV all of them do, a spread of 0.44 eV.", "Up to 8 eV, the mean ε₂, smoothed, has peaks of 4.9 at 1.2 eV, 7.9 at 2.5 eV, 8.1 at 3.3 eV and 7.1 at 4.5 eV.", "Light of 589 nm lies above the direct gap, so the index there is the real part of a complex one, which we haven't tested and which can change fast with the wavelength. The mean index rises by 0.0383 from 656 to 486 nm, for an Abbe number of 67.3, which doesn't count, since the crystal absorbs at or near those wavelengths.", "The mean indices, the absorption, its onsets and the efficiency are from n and k averaged over the three principal polarisations, whose permittivities are the eigenvalues of the complex tensor. The electronic permittivity is the mean of those eigenvalues in the static limit, and so needn't be the mean index squared. At 589 nm the three polarisations have indices of 3.09, 3.62 and 4.00, and coefficients 4πk/λ of 3.7, 18 and 11 per μm. The onsets that are given for single polarisations are for linear ones, which needn't be these. Where the polarisations differ much, a real film or powder can be far from their mean, depending on its grains' size and orientation.", "Sunlight (AM1.5G) offers 53.2 mA/cm² above the band gap of 0.82 eV, of which a film 500 nm thick on a mirror, with no reflection at its front, absorbs 50.3. With only the radiative loss of a perfect absorber with that gap, a film's efficiency would be 24.8%.", "In a magnet one shift for all transitions is crude, and those within an ion's own shell, which colour many such crystals, are missing. With Bi, spin–orbit coupling could lower the edge by as much as 1.2 eV. If p, d or f levels of Bi form a band edge, spin–orbit coupling mixes them, which can brighten a weak or forbidden transition, though not one that parity forbids, and can shrink the spread between polarisations. r²SCAN misplaces the f levels of Gd, so the transitions from or to them are unreliable.", "The remaining notes are on the crystal's structure and ground state.", "At its size, the gap in r²SCAN is typically 20 to 40% too narrow, by our tests, and can be under half the real one."]}, "run_times": {"this_property": ["HSE06 single point with band energies, 2 runs (28 atoms, 18 k-points, bands at 2 k-points, spin-polarised): 8.4 to 14 min each on 32 vCPUs (AMD EPYC).", "PBEsol+U single point, 2 runs (28 atoms, 6 k-points, spin-polarised): 16 to 35 s each on 4 vCPUs (AMD EPYC).", "PBEsol+U search for the lowest filling of the orbitals (28 atoms, 6 k-points, spin-polarised, light settings): 20 s on 4 vCPUs (AMD EPYC).", "r²SCAN single point with independent-particle optics, 2 runs (28 atoms, 80 k-points, spin-polarised): 4.0 min (1 k-point for the optics, 183 empty bands) and 2.3 h (250 empty bands) on 16 vCPUs (Intel Xeon).", "Together these used 51 vCPU-hours."]}}